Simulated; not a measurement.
{"formula": "CeScO3", "space_group": "Pnma", "property": "Bader charges", "method": {"name": "r²SCAN+U (U = 1 eV on Ce), with Bader's analysis of the density", "program": "our DFT code", "known_error": "In our tests on over 100 crystals, our DFT code's and VASP's mean charges of an element differed by 0.01 e in the median, and by about 0.3 e at most, in perchlorates, where our DFT code's match a calculation with all the electrons."}, "notes": ["A Bader charge is not an oxidation state: in a salt it's usually smaller, and in an alloy it also counts how the atoms share the space.", "Our own script averages the atoms' charges, and gives any maximum of the density on a bond between two like atoms of a non-metal or metalloid to those atoms.", "The remaining notes are on the crystal's structure and ground state.", "In our tests on UO₂, CeO₂ and CeF₃, the gap in r²SCAN+U was about 1 to 3 eV too narrow (against the measured gaps in Chen and Kaltsoyannis, J. Phys. Chem. C 126, 11426, 2022; Lukens et al., Chemical Science, 2023; and Itoh et al., Journal of Luminescence, 2009).", "r²SCAN+U can choose the wrong magnetic order, or give one to a crystal that really has none."], "caution": "The crystal's structure or ground state is in some doubt; see the notes after the results.", "structure": {"cell": {"a": 5.808, "b": 8.049, "c": 5.626}, "sites": [["Ce", "4c", 0.0527, 0.25, 0.4877], ["Sc", "4a", 0, 0, 0], ["O", "4c", 0.4623, 0.25, 0.6045], ["O", "8d", 0.201, 0.5546, 0.6999]], "relaxed_in": "r²SCAN+U (U = 1 eV on Ce)", "starting_structure": "a calculated one from the Materials Project"}, "values": {"mean_charges_e": {"Ce": 2.12, "Sc": 2.07, "O": -1.4}, "mean_basin_volumes_Å3": {"Ce": 17.4, "Sc": 8.1, "O": 13.4}}, "ground_state": {"method": "r²SCAN+U", "program": "our DFT code", "energy_above_hull_meV_per_atom": 0, "magnetic_order": "antiferromagnetic", "kind_of_order_is_decided_in_this_method": false}, "notes_on_the_results": {"notes": ["The remaining notes are on the crystal's structure and ground state.", "Learned potentials relaxed some other structures of this formula and put them higher, and DFT didn't calculate them, so one may still be lower.", "The magnetic order is undecided, since the lowest states are too close to rank with confidence.", "The gap depends on the order: in r²SCAN+U and on the same k-points, another state, with a net moment of 0.5 μB per formula unit, has a gap that is 0.16 eV narrower."]}, "run_times": {"this_property": ["Our DFT code, r²SCAN+U single point with Bader charges (20 atoms, 150 k-points, spin-polarised): 71 s on 16 vCPUs (AMD EPYC)."]}}